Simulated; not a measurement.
{"formula": "SrGa2Si2O8", "space_group": "P2_1/c", "property": "electric field gradients and quadrupole couplings", "method": {"name": "r²SCAN", "program": "dft", "known_error": "In our tests on 74 crystals, 83 quadrupole couplings of various elements lay typically 10% from the measured ones, and within 25% four times in five, though small ones can be far off."}, "notes": ["The gradients are for atoms at rest. Vzz is the tensor's principal value of largest size. A coupling is the size of eQVzz/h, for the isotope's tabulated quadrupole moment Q (Stone, IAEA, INDC(NDS)-0833, 2021). A site's number counts its element's sites in the structure's order.", "The remaining notes are on the crystal's structure and ground state.", "The gap in r²SCAN is typically 20 to 30% too narrow, by our tests."], "caution": "Some of these results are doubtful; see the notes after them.", "values": {"sites": {"Sr": {"Vzz_1e21_V_per_m2": -4.32, "asymmetry": 0.97, "isotope": "87Sr", "quadrupole_coupling_size_MHz": 31.9, "highest_NQR_line_MHz": 4.88}, "Ga1": {"Vzz_1e21_V_per_m2": -2.6, "asymmetry": 0.62, "Vzz_axis": "at 16° to its shortest bond (to O)", "isotope": "69Ga", "quadrupole_coupling_size_MHz": 10.8, "highest_NQR_line_MHz": 5.72}, "Ga2": {"Vzz_1e21_V_per_m2": 3.2, "asymmetry": 0.44, "Vzz_axis": "at 89° to its shortest bond (to O)", "isotope": "69Ga", "quadrupole_coupling_size_MHz": 13.2, "highest_NQR_line_MHz": 6.82}, "Si1": {"Vzz_1e21_V_per_m2": 0.81, "asymmetry": 0.14}, "Si2": {"Vzz_1e21_V_per_m2": -0.65, "asymmetry": 0.65}, "O1": {"Vzz_1e21_V_per_m2": 7.05, "asymmetry": 0.77, "isotope": "17O", "quadrupole_coupling_size_MHz": 4.37, "highest_NQR_line_MHz": 1.2}, "O2": {"Vzz_1e21_V_per_m2": 6.5, "asymmetry": 0.76, "isotope": "17O", "quadrupole_coupling_size_MHz": 4.02, "highest_NQR_line_MHz": 1.11}, "O3": {"Vzz_1e21_V_per_m2": 7.18, "asymmetry": 0.75, "isotope": "17O", "quadrupole_coupling_size_MHz": 4.44, "highest_NQR_line_MHz": 1.22}, "O4": {"Vzz_1e21_V_per_m2": 6.46, "asymmetry": 0.65, "isotope": "17O", "quadrupole_coupling_size_MHz": 4.0, "highest_NQR_line_MHz": 1.12}, "O5": {"Vzz_1e21_V_per_m2": 8.22, "asymmetry": 0.34, "isotope": "17O", "quadrupole_coupling_size_MHz": 5.09, "highest_NQR_line_MHz": 1.49}, "O6": {"Vzz_1e21_V_per_m2": 7.87, "asymmetry": 0.82, "isotope": "17O", "quadrupole_coupling_size_MHz": 4.87, "highest_NQR_line_MHz": 1.33}, "O7": {"Vzz_1e21_V_per_m2": 6.33, "asymmetry": 0.86, "isotope": "17O", "quadrupole_coupling_size_MHz": 3.92, "highest_NQR_line_MHz": 1.06}, "O8": {"Vzz_1e21_V_per_m2": 7.33, "asymmetry": 0.87, "isotope": "17O", "quadrupole_coupling_size_MHz": 4.54, "highest_NQR_line_MHz": 1.23}}}, "structure": {"cell": {"a": 8.406, "b": 9.512, "c": 9.01, "beta": 90.72}, "sites": [["Sr", "4e", 0.2484, 0.0865, 0.1113], ["Ga", "4e", 0.0731, 0.6902, 0.0534], ["Ga", "4e", 0.4305, 0.0747, 0.7282], ["Si", "4e", 0.0595, 0.0817, 0.7435], ["Si", "4e", 0.4463, 0.7008, 0.062], ["O", "4e", 0.0115, 0.0689, 0.3098], ["O", "4e", 0.0593, 0.6285, 0.6232], ["O", "4e", 0.0635, 0.1932, 0.6074], ["O", "4e", 0.2365, 0.0741, 0.8197], ["O", "4e", 0.2747, 0.6441, 0.0067], ["O", "4e", 0.4261, 0.1965, 0.5727], ["O", "4e", 0.4382, 0.6363, 0.6193], ["O", "4e", 0.4842, 0.0985, 0.3058]], "relaxed_in": "r²SCAN", "starting_structure": "a calculated one from the Materials Project"}, "ground_state": {"method": "r²SCAN", "program": "dft", "energy_above_hull_meV_per_atom": 0, "magnetic_order": "none"}, "notes_on_the_results": {"notes": ["By Löwdin's projections, Ga1's p orbital along the axis of Vzz holds 0.41 electrons, and the two across it 0.40 each on average; Ga2's p orbital along the axis of Vzz holds 0.39 electrons, and the two across it 0.42 each on average. These counts move charge from anions to cations, so they compare only between sites with like neighbours, and to about 0.03 electron. In our tests an imbalance of under 0.2 electron followed the gradient poorly.", "Where the asymmetry is near 1, Vzz's sign and axis say little.", "The remaining notes are on the crystal's structure and ground state.", "Learned potentials relaxed some other structures of this formula and put them higher, and DFT didn't calculate them, so one may still be lower."]}, "run_times": {"this_property": ["r²SCAN single point with electric field gradients (52 atoms, 54 k-points): 25 s on 16 vCPUs (AMD EPYC).", "r²SCAN single point (52 atoms, 54 k-points): 38 s on 16 vCPUs (AMD EPYC).", "Together these used 17 vCPU-minutes."]}}